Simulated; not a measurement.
{"formula": "Pd6AlTe", "space_group": "P4/mmm", "property": "relaxed structure and formation energy", "method": {"name": "r²SCAN", "program": "dft", "known_error": "On alloys and other crystals with few anions or none in our tests, it missed measured formation enthalpies by 0.05 eV per atom and volumes by 1.5% on average. Its competing phases and elements may have used any of our builds. Put on one zero, their energies agreed within 0.13 meV per atom in nine of ten, but about one magnetic run in fifty ended in another state."}, "notes": ["A learned potential took the relaxation's first steps, and DFT finished it. No distortion of lower symmetry was looked for, except any that an order of spins or orbitals brings, so the crystal may be unstable against one.", "The values with spin–orbit coupling rest on a further run, with no atom moved. All the others leave it out.", "The hull is built from a list of measured and predicted phases of these elements, in the same method. Most of those were relaxed by a learned potential and then loosely by DFT, which in a few left the potential's cell as it was.", "In our tests the cohesive energies of 22 transition metals missed by 0.4 eV per atom on average, and a compound carries its elements' errors in proportion.", "The states at the Fermi level are averaged over about 0.1 eV.", "A label such as Pd1 counts that element's sites, in the structure's order.", "The formation energy is relative to fcc Pd (ferromagnetic in r²SCAN, unlike the real metal; the moments lower that metal by about 10 meV per Pd atom), fcc Al and trigonal Te.", "Our list of phases has no other structure of this formula, so none was compared."], "structure": {"cell": {"a": 3.964, "c": 7.945}, "sites": [["Pd", "1a", 0, 0, 0], ["Pd", "1b", 0, 0, 0.5], ["Pd", "4i", 0, 0.5, 0.2354], ["Al", "1c", 0.5, 0.5, 0], ["Te", "1d", 0.5, 0.5, 0.5]], "relaxed_in": "r²SCAN", "before_relaxation": {"source": "a calculated one from the Alexandria database", "space_group": "P4/mmm", "cell": {"a": 4.007, "c": 7.958}, "sites": [["Pd", "1a", 0, 0, 0], ["Pd", "1b", 0, 0, 0.5], ["Pd", "4i", 0, 0.5, 0.2366], ["Al", "1c", 0.5, 0.5, 0], ["Te", "1d", 0.5, 0.5, 0.5]]}}, "values": {"formation_energy_eV_per_atom": -0.402, "energy_above_hull_meV_per_atom": 64, "cohesive_energy_eV_per_atom": 4.21, "band_gap_eV": 0.0, "states_at_fermi_level_per_eV_per_atom": 0.46, "unenhanced_sommerfeld_coefficient_mJ_per_K2_per_mol_of_atoms": 1.08, "density_g_per_cm3": 10.55, "volume_Å3_per_atom": 15.61, "magnetic_order": "none", "formation_energy_with_spin_orbit_eV_per_atom": -0.396, "band_gap_with_spin_orbit_eV": 0.0, "states_at_fermi_level_with_spin_orbit_per_eV_per_atom": 0.45, "dimensions_of_bonding": 3, "is_polar": false, "nearest_neighbours_Å": {"Pd–Al": 2.72, "Pd–Pd": 2.72, "Pd–Te": 2.8}, "neighbours": {"Pd1": "8 Pd at 2.72 Å and 4 Al at 2.80 Å [cuboctahedron]", "Pd2": "4 Te at 2.80 Å and 8 Pd at 2.89 Å", "Pd3": "8 Pd (2 at 2.72, 4 at 2.80 and 2 at 2.89 Å), 2 Al at 2.72 Å and 2 Te at 2.89 Å", "Al": "12 Pd (8 at 2.72 and 4 at 2.80 Å) [cuboctahedron]", "Te": "12 Pd (4 at 2.80 and 8 at 2.89 Å) [TePd₁₂ cuboctahedron]"}, "shortest_distances_of_other_pairs_Å": {"Al–Al": 3.96}, "lowest_mixture_of_other_formulas": [{"formula": "Pd5Al", "space_group": "Pnma", "share_of_atoms": 0.594, "formation_energy_eV_per_atom": -0.463, "structure_is_from": "the Materials Project"}, {"formula": "Pd3Te2", "space_group": "R32", "share_of_atoms": 0.312, "formation_energy_eV_per_atom": -0.398, "structure_is_from": "OQMD"}, {"formula": "Pd13Al5", "space_group": "C2/m", "share_of_atoms": 0.094, "formation_energy_eV_per_atom": -0.714, "structure_is_by_analogy": true}], "energy_above_that_mixture_meV_per_atom": 64}, "notes_on_the_results": {"notes": ["Through its 4 Te, Pd2 shares edges with 12 Pd, and corners with 20 Pd (Pd–Te–Pd 119 to 180°). Through its 2 Te, Pd3 shares edges with 3 Pd, and corners with 16 Pd (Pd–Te–Pd 58 to 180°). That count leaves out Al.", "No lower state came from starting with parallel spins."]}, "run_times": {"relaxation_and_ground_state": ["The learned potential PET-MAD, first guess at the structure, which DFT may not use (8 atoms): 17 s on 4 vCPUs (AMD EPYC).", "r²SCAN single point, 5 runs (8 atoms): from 6 s (294 k-points, light settings) to 16 s (810 k-points) on 4 vCPUs (AMD EPYC), summing to 52 s.", "r²SCAN relaxation (8 atoms, 294 k-points, 7 steps): 15 s on 4 vCPUs (AMD EPYC).", "r²SCAN single point with band energies (8 atoms, 384 k-points, bands at 178 k-points): 15 s on 4 vCPUs (AMD EPYC).", "r²SCAN single point with density of states (8 atoms, 144 k-points, 1,152-point k-mesh for the density of states): 13 s on 4 vCPUs (AMD EPYC).", "r²SCAN+SOC single point with density of states (8 atoms, 144 k-points, 1,152-point k-mesh for the density of states): 16 s on 16 vCPUs (AMD EPYC).", "Together these used 12 vCPU-minutes."]}}